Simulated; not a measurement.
{"formula": "SrPdBi", "space_group": "P-6m2", "property": "electric field gradients and quadrupole couplings", "method": {"name": "r²SCAN+rVV10", "program": "our DFT code", "known_error": "In our tests on 74 crystals, 83 quadrupole couplings of various elements lay typically 10% from the measured ones, and within 25% four times in five, though small ones can be far off."}, "notes": ["The gradients are for atoms at rest. Vzz is the tensor's principal value of largest size. A coupling is the size of eQVzz/h, for the isotope's tabulated quadrupole moment Q (Stone, IAEA, INDC(NDS)-0833, 2021, and for Bi arXiv:2503.19488). The gradients are calculated with harder PAW data than usual, which can change the gradients at elements other than Bi by about a tenth.", "Spin–orbit coupling is left out, which can move the gradients at and beside Bi. In our tests it moved some heavy elements' by next to nothing, and Bi's in Bi₂Se₃ by over half.", "The gradient at Pd is what is left of large parts that cancel. In our repeats of gradients over 0.3 × 10²¹ V/m² that passed our other checks, our DFT code's and VASP's sizes differed by over a quarter at 3 of 36 sites of Pd and 12 of 55 of Pt."], "caution": "Some of these results are doubtful; see the notes after them.", "structure": {"cell": {"a": 4.737, "c": 4.226}, "sites": [["Sr", "1a", 0, 0, 0], ["Pd", "1d", "1/3", "2/3", 0.5], ["Bi", "1f", "2/3", "1/3", 0.5]], "relaxed_in": "r²SCAN+rVV10", "starting_structure": "a calculated one from the Alexandria database"}, "values": {"sites": {"Sr": {"Vzz_1e21_V_per_m2": -0.27, "asymmetry": 0.0, "isotope": "87Sr", "quadrupole_coupling_size_MHz": 2.01, "highest_NQR_line_MHz": 0.334}, "Pd": {"Vzz_1e21_V_per_m2": 9.88, "asymmetry": 0.0, "isotope": "105Pd", "quadrupole_coupling_size_MHz": 158, "highest_NQR_line_MHz": 47.3}, "Bi": {"Vzz_1e21_V_per_m2": 21.0, "asymmetry": 0.0, "Vzz_axis": "along c", "isotope": "209Bi", "quadrupole_coupling_size_MHz": 215, "highest_NQR_line_MHz": 35.8}}}, "ground_state": {"method": "r²SCAN+rVV10", "program": "our DFT code", "energy_above_hull_meV_per_atom": 24, "magnetic_order": "none"}, "notes_on_the_results": {"notes": ["By Löwdin's projections, Bi's p orbital along the axis of Vzz holds 1.19 electrons, and the two across it 1.22 each on average. These counts move charge from anions to cations, so they compare only between sites with like neighbours, and to about 0.03 electron. In our tests an imbalance of under 0.2 electron followed the gradient poorly.", "At Sr and Pd, a coarser mesh of k-points may change the gradient by up to a quarter, or by 0.04 × 10²¹ V/m² where it is small.", "The remaining notes are on the crystal's structure and ground state.", "The crystal lies 24 meV per atom above another structure of this formula, one built by analogy with a form of CaPdBi, in space group Pnma."]}, "run_times": {"this_property": ["Our DFT code, r²SCAN+rVV10 single point with electric field gradients (3 atoms, 15,552 k-points, 800 eV cutoff): 39 s on 16 vCPUs (Intel Xeon).", "Our DFT code, r²SCAN+rVV10 single point with electric field gradients (3 atoms, 5,491 k-points, 800 eV cutoff): 74 s on 4 vCPUs (Intel Xeon).", "Our DFT code, r²SCAN+rVV10 single point (3 atoms, 2,940 k-points): 29 s on 4 vCPUs (Intel Xeon).", "Together these used 17 vCPU-minutes."]}}